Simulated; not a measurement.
{"formula": "SrAu2Bi3", "space_group": "C2/m", "property": "plasma frequency and Fermi velocity", "method": {"name": "r²SCAN+rVV10", "program": "The DFT code and BoltzTraP2 26.3.1", "known_error": "In our tests on 28 metals, its plasma frequencies missed the measured ones by 13% in the median and were mostly too high, most of all in the magnets Fe and FeSn, at 1.7 and 2.6 times the measured."}, "notes": ["BoltzTraP2 interpolated the bands from 3634 irreducible k-points. The sums over the Fermi surface are at 300 K, without spin–orbit coupling. The plasma frequency is Drude's, unscreened. All electrons are taken to have one mean free path λ, which isn't calculated. Correlations that make electrons heavier are left out."], "values": {"plasma_frequency_eV": 3.53, "rms_fermi_velocity_1e5_m_per_s": 4.81, "resistivity_times_mean_free_path_1e-16_ohm_m2": 20.9, "lowest_plasma_frequency_eV": 2.86, "highest_plasma_frequency_eV": 3.89, "resistivity_times_mean_free_path_along_best_axis_1e-16_ohm_m2": 18.2, "resistivity_times_mean_free_path_along_worst_axis_1e-16_ohm_m2": 28.3}, "structure": {"cell": {"a": 17.593, "b": 4.532, "c": 8.931, "beta": 109.65}, "sites": [["Sr", "4i", 0.1124, 0, 0.0444], ["Au", "4i", 0.2494, 0, 0.8929], ["Au", "4i", 0.4955, 0, 0.8389], ["Bi", "4i", 0.0529, 0, 0.3811], ["Bi", "4i", 0.3149, 0, 0.625], ["Bi", "4i", 0.3532, 0, 0.2473]], "relaxed_in": "r²SCAN+rVV10", "starting_structure": "a calculated one from the Alexandria database"}, "ground_state": {"method": "r²SCAN+rVV10", "program": "dft", "energy_above_hull_meV_per_atom": 75, "magnetic_order": "none"}, "notes_on_the_results": {"notes": ["The plasma frequency is 3.89 eV along b, 3.75 at 3° from the normal to the bc plane and 2.86 at 3° from c, with a root mean square of 3.53. On their own k-mesh, these sums have 0.57 states per eV and atom at the Fermi level.", "The resistivity times λ is 18.2 × 10⁻¹⁶ Ω m² along b, 18.8 at 3° from the normal to the bc plane and 28.3 at 3° from c, with a harmonic mean of 20.9."]}, "run_times": {"this_property": ["r²SCAN+rVV10 single point with band energies, 13 runs (12 atoms, 144 k-points): from 14 s (bands at 72 k-points) to 79 s (bands at 909 k-points) on 16 vCPUs, summing to 9.9 min.", "BoltzTraP2, band interpolation and Boltzmann transport, 4 runs (12 atoms, 7 bands): from 4 s (72 irreducible k-points) to 15 s (1,352 irreducible k-points) on 4 vCPUs (AMD EPYC), summing to 28 s.", "BoltzTraP2, band interpolation and Boltzmann transport (12 atoms, 7 bands, 3,634 irreducible k-points): 43 s on 32 vCPUs (Intel Xeon).", "Together these used 3.1 vCPU-hours."]}}